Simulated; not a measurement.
{"formula": "Nb3Sn", "space_group": "Pm-3n", "property": "the elastic constants, and the bulk, shear and Young's moduli", "method": {"name": "small strains, starting from the crystal as relaxed in BEEF-vdW", "program": "VASP 6.6.1", "run_in": "BEEF-vdW", "as_run": ["VASP strained the relaxed crystal, in BEEF-vdW."], "in_general": "The cell is strained slightly along each independent direction, its atoms are relaxed, and the elastic constants are read from the stresses, in the ground state's own method and magnetic order. The moduli are Hill's means for a dense polycrystal at 0 K. They say how a perfect crystal gives at first, and nothing of when it yields or breaks. Our DFT code, VASP or ABINIT gives the forces and stresses, and our own scripts fit the constants to them. Outside our DFT code they also relax the atoms, and they correct VASP's stress for its cutoff."}, "notes": ["VASP strained the relaxed crystal, in BEEF-vdW."], "structure": {"cell": {"a": 5.326}, "sites": [["Nb", "6c", 0.25, 0, 0.5], ["Sn", "2a", 0, 0, 0]], "relaxed_in": "BEEF-vdW", "starting_structure": "a measured one from the Crystallography Open Database"}, "values": {"bulk_modulus_in_GPa": 163, "shear_modulus_in_GPa": 32, "Young's_modulus_in_GPa": 90}, "notes_on_the_results": {"notes": ["Elastic constants in GPa (atoms relaxed under strains of about 2%): C₁₁ = 219, C₁₂ = 135, C₄₄ = 26.7.", "A polycrystal, by Hill's mean: bulk modulus 163 GPa, shear modulus 32.0 GPa, Young's modulus 90.1 GPa, Poisson's ratio 0.41."]}, "run_times": {"this_calculation": ["The learned potential PET-OMat, finite-difference Hessian to precondition DFT's relaxation, 2 runs (8 atoms): 9 s each on 4 vCPUs (Intel Xeon).", "VASP, BEEF-vdW relaxation in a fixed cell for the elastic constants, 2 runs (8 atoms, 13×13×13 k-mesh, 4 steps): 31 min each on 16 vCPUs (AMD EPYC).", "Together these used 17 vCPU-hours."]}}